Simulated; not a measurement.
{"formula": "Sr3Ag2", "space_group": "R-3", "property": "surface energy and work function", "of": {"face": "(0 1 -1 2)", "termination": "half a plane of Sr, with Sr at 0.33 Å and Ag at 0.62 Å beneath it as cut"}, "method": {"name": "r²SCAN on a slab", "program": "dft", "known_error": "In our r²SCAN tests, work functions were 0.2 eV too low on average and up to 0.7 (37 faces of 16 crystals), and five elements' mean surface energies within 21% of measurement; compounds' are untested."}, "notes": ["The surface stress is rough: in our test on one face of a metal, it went from 0.8 to 1.9 N/m with the mesh and the thickness.", "The cut leaves half of one plane on each side, and a face that ends in a whole plane can have very different values.", "The cut breaks 15.3 Sr–Ag (3.35 to 3.41 Å), 13.0 Sr–Sr (3.84 to 4.35 Å) and 1.2 Ag–Ag (2.92 Å) bonds per nm², for the two new faces together.", "The slab is bare and stoichiometric. A learned potential (PET-OMat) chose its cut and starting positions, from which r²SCAN relaxed it. A reconstruction may have been missed, and no other thickness was tried."], "caution": "The crystal's structure or ground state is in some doubt; see the notes after the results.", "structure": {"cell": {"a": 10.006, "c": 18.578}, "sites": [["Sr", "3a", 0, 0, 0], ["Sr", "6c", 0, 0, 0.2067], ["Sr", "18f", 0.0191, 0.2598, 0.5943], ["Ag", "18f", 0.0259, 0.6006, 0.5618]], "relaxed_in": "r²SCAN", "starting_structure": "a measured one from the Crystallography Open Database", "slab": {"atoms": 60, "thickness_A": 12.7, "surface_cell": {"a": 10.01, "b": 16.94, "gamma": 90.0}}}, "values": {"surface_energy_J_per_m2": 0.61, "work_function_eV": 2.59, "tensile_surface_stress_averaged_over_directions_N_per_m": 0.4, "outer_atoms_move_out_from_slab_middle_A": {"Sr": 0.06}}, "ground_state": {"method": "r²SCAN", "program": "dft", "energy_above_hull_meV_per_atom": 0, "magnetic_order": "none"}, "notes_on_the_results": {"notes": ["Another cut of this face gives 0.53 J/m², as the mean of its two sides.", "The remaining notes are on the crystal's structure and ground state.", "Learned potentials relaxed some other structures of this formula and put them higher, and DFT didn't calculate them, so one may still be lower."]}, "run_times": {"this_property": ["The learned potential PET-OMat, first guess at the structure, which DFT may not use (15 atoms): 8 s on 4 vCPUs (Intel Xeon).", "The learned potential PET-OMat, screening and relaxations of candidate slabs, 3 runs (at most 112 atoms): from 59 s (1 face) to 2.9 min (15 faces) on 16 vCPUs, summing to 4.9 min.", "r²SCAN relaxation in a fixed cell (30 atoms, 25 k-points, cell with vacuum, 4 steps): 63 s on 16 vCPUs (AMD EPYC).", "r²SCAN single point, 2 runs: 2.5 min (15 atoms, 441 k-points) and 3.2 min (30 atoms, 49 k-points, cell with vacuum) on 4 vCPUs (Intel Xeon 6975P-C).", "r²SCAN single point (30 atoms, 264 k-points): 2.8 min on 16 vCPUs (Intel Xeon).", "r²SCAN relaxation in a fixed cell, 5 runs (cell with vacuum): from 42 s (30 atoms, 16 k-points, 4 steps) to 3.0 min (60 atoms, 12 k-points, 5 steps) on 16 vCPUs (AMD EPYC), summing to 9.6 min.", "r²SCAN single point, 8 runs: from 41 s (30 atoms, 36 k-points, cell with vacuum) to 3.0 min (60 atoms, 24 k-points, cell with vacuum) on 16 vCPUs (AMD EPYC), summing to 14 min.", "Together these used 8.9 vCPU-hours.", "These runs were for 6 cuts of its faces together."]}}